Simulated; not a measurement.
{"formula": "C2H6GaI3Se", "space_group": "P2_1/c", "property": "orbital make-up of the electronic states", "method": {"name": "r²SCAN+rVV10, with Löwdin's projections of the states", "program": "our DFT code", "known_error": "In our tests on 61 crystals, our DFT code and VASP agreed within 0.05 eV on a centre and 1 point on a share nine times in ten, but another choice of orbitals often changes a share by 10 to 60% of itself, and typically moves a centre by 0.1 eV, or by 0.3 for an early metal's d and 0.7 for a metal's p."}, "notes": ["Our DFT code projects the states on free atoms' orbitals, made orthogonal by Löwdin's method, and our own script averages over energy, so counts and shares are approximate.", "A shell's centre is the mean energy of the middle 80% of its filled states, over all its element's atoms, and its marks are the means around their 10% and 90% points. Its count includes its share of the bonds, so a formally empty shell has one too.", "Energies are from the valence-band top, and states are counted down to −12 eV, or −17 for Ga 4s, Ga 4p, C 2p, Se 4p and I 5p. A shell may have gaps between its marks, so its centre is a mean and needn't be a level. Weight in a distant band can pull a mark far out, and the centre too.", "The shares of the highest filled and the lowest empty state are means over any states that are degenerate with them. Those within 0.3 eV can differ, since a flatter band nearby can outweigh that state.", "The rest of the states lies in shells that aren't named, such as most elements' outer s, or in no orbital, as between the atoms.", "These states are calculated without spin–orbit coupling, which would split I 5p and Se 4p.", "The remaining notes are on the crystal's structure and ground state.", "In a crystal of molecules, the gap in r²SCAN+rVV10 was typically 35 to 45% narrower than by G₀W₀ in our tests.", "With spin–orbit coupling a gap in r²SCAN+rVV10 is usually too narrow, so it needn't be nearer the real one than the gap without."], "caution": "The crystal's structure or ground state is in some doubt; see the notes after the results.", "values": {"filled_shells": {"Ga 4s": {"electrons_per_atom": 1.1, "centre_eV": -6.69, "lower_mark_eV": -12.0, "upper_mark_eV": -4.8}, "Ga 4p": {"electrons_per_atom": 1.8, "centre_eV": null, "lower_mark_eV": null, "upper_mark_eV": -1.6}, "C 2p": {"electrons_per_atom": 3.4, "centre_eV": null, "lower_mark_eV": null, "upper_mark_eV": -3.1}, "H 1s": {"electrons_per_atom": 0.6, "centre_eV": -5.3, "lower_mark_eV": -9.2, "upper_mark_eV": -3.1}, "Se 4p": {"electrons_per_atom": 3.8, "centre_eV": null, "lower_mark_eV": null, "upper_mark_eV": -0.9}, "I 5p": {"electrons_per_atom": 5.3, "centre_eV": -1.09, "lower_mark_eV": -3.0, "upper_mark_eV": -0.3}}, "shares_within_0.3_eV_of_the_valence_band_top_percent": {"I 5p": 93, "Se 4p": 5, "C 2p": 1, "the rest": 1}, "shares_within_0.3_eV_of_the_conduction_band_bottom_percent": {"Ga 4s": 40, "I 5p": 38, "Se 4p": 9, "Ga 4p": 2, "H 1s": 1, "C 2p": 1, "the rest": 10}, "shares_of_the_highest_filled_state_percent": {"I 5p": 85, "Se 4p": 12, "C 2p": 1, "H 1s": 1, "the rest": 1}, "shares_of_the_lowest_empty_state_percent": {"Ga 4s": 42, "I 5p": 37, "Se 4p": 8, "Ga 4p": 1, "H 1s": 1, "the rest": 10}}, "structure": {"cell": {"a": 7.567, "b": 12.63, "c": 12.281, "beta": 115.78}, "sites": [["Ga", "4e", 0.2347, 0.2011, 0.363], ["C", "4e", 0.1307, 0.6548, 0.8405], ["C", "4e", 0.2561, 0.6691, 0.2323], ["H", "4e", 0.0206, 0.5942, 0.8261], ["H", "4e", 0.1182, 0.7195, 0.8953], ["H", "4e", 0.216, 0.6175, 0.289], ["H", "4e", 0.277, 0.6204, 0.8791], ["H", "4e", 0.2403, 0.6292, 0.15], ["H", "4e", 0.4044, 0.6998, 0.2816], ["Se", "4e", 0.0808, 0.7092, 0.6815], ["I", "4e", 0.1855, 0.0939, 0.1766], ["I", "4e", 0.2911, 0.0907, 0.5476], ["I", "4e", 0.4705, 0.1443, 0.9096]], "relaxed_in": "r²SCAN+rVV10", "starting_structure": "a calculated one from the Materials Project"}, "ground_state": {"method": "r²SCAN+rVV10", "program": "our DFT code", "energy_above_hull_meV_per_atom": 16, "magnetic_order": "none"}, "notes_on_the_results": {"notes": ["Part of Ga 4p lies far down, among the s bands, which pull its lower mark down to −11.8 eV, and can pull its centre too, which comes out at −4.81 eV, so neither is given as a value.", "Part of C 2p lies far down, among the s bands, which pull its lower mark down to −6.9 eV, and can pull its centre too, which comes out at −4.93 eV, so neither is given as a value.", "Part of Se 4p lies far down, among the s bands, which pull its lower mark down to −8.2 eV, and can pull its centre too, which comes out at −3.32 eV, so neither is given as a value.", "The remaining notes are on the crystal's structure and ground state.", "The ground state's band edges weren't searched for again with spin–orbit coupling, so its gap with that may be too wide."]}, "run_times": {"this_property": ["Our DFT code, r²SCAN+rVV10 single point with density of states (52 atoms, 36 k-points, 200-point k-mesh for the density of states): 4.7 min on 16 vCPUs (Intel Xeon)."]}}